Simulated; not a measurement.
{"title": "H* + H* → H₂(g), at two bonded surface atoms (Ga–H and N–H) on GaN(10-10), with one In atom in the nearest like top site that isn't bonded to the site", "sort": "recombinative desorption", "process": "epitaxy on GaN from the vapour, or its doping, pretreatment or contamination", "equation": "H* + H* → H₂(g)", "surface": "GaN(10-10), with one In atom in the nearest like top site that isn't bonded to the site: the unreconstructed m-plane. It is clean but for the reacting site. The site is two bonded surface atoms (Ga and N), which each bear H. In the equation, * marks a group on the surface.", "series": [{"series": "recombinative desorption, as a guest atom changes (reaction: H* + H* → H₂(g); crystal: GaN; face: (10-10); cover of the other sites: none; at two bonded surface atoms (Ga–H and N–H))", "what_changes": "a guest atom", "here": "with one In atom in the nearest like top site that isn't bonded to the site"}, {"series": "recombinative desorption, as the reaction changes (crystal: GaN; face: (10-10); cover of the other sites: none; site: two bonded surface atoms; a guest atom: with one In atom in the nearest like top site that isn't bonded to the site)", "what_changes": "the reaction", "here": "H* + H* → H₂(g), at two bonded surface atoms (Ga–H and N–H)"}], "method": {"slab": "The slab has 6 atomic layers, and was built at the bulk's r²SCAN+rVV10 lattice constants. Its lowest two layers are held, as is the underside's ending of H. The top's reconstruction and cover were chosen, and weren't tested against others. For this record DFT relaxed all but the 48 held atoms of the slab's 114 (Ga₄₇InN₄₈H₁₈), in a periodic cell of 12.71 by 10.35 Å at 90° (1.32 nm²) that is 22.5 Å high.", "dft": "Plane-wave PAW DFT in our DFT code, with a cutoff of 510 eV (around which the plane waves fade out), a 2×2 mesh of k-points shifted from Γ by 0.5 and 0.5 of a step, Gaussian smearing of 0.02 eV and a dipole correction. Each gas is one molecule in a box, at the same cutoff. Structures were converged on r²SCAN+rVV10's own forces, to 0.03 eV/Å unless a doubt says otherwise, by our optimiser, in which a learned potential only chooses the next point. Each energy is then a single point with a search for lower electronic states, magnetic ones included. The values in HSE06-D3(BJ), rev-vdW-DF2, RPBE and ωB97M-V are such single points on r²SCAN+rVV10's structures, and not those methods' own minima or saddles. RPBE has no dispersion term, so can put a state that dispersion binds, as it does a large adsorbed molecule, far too high.", "search": "Paths were searched with the potential PET-MAD (PET-MAD-S 1.6, learned from r²SCAN without spin), with D3(BJ) added. From 1 choice of reacting atoms it relaxed 95 poses with the bonds half made, tried to climb from 1 of them to saddles, and drove the bonds from 10 other starts, and found 9 paths, repeats included. One of the lowest paths was then tried in DFT. Each saddle has a negative curvature in DFT, and was followed down on both sides. A lower path, or another reaction altogether, may exist.", "zero_point_terms": "They are harmonic, from the vibrations of 8 atoms at and around the reacting bonds, with all the others held. Each is for r²SCAN+rVV10's own states, and needn't suit a method whose value is between others.", "warnings": "The optimiser's points go through the program's interface for dynamics, which can warn of a trajectory's energy whenever the search jumps to an unrelated structure. A real change of electronic state at a given structure shows against its single point, and is then listed as a doubt."}, "known_errors": ["This sort of step missed our check against measurements. Against 6 measured barriers to the desorption of H₂ from Si, Ge and diamond, and of HCl and HBr from Ge, with zero-point terms added and the lowest of our mechanisms for each, r²SCAN+rVV10 was off by 0.33 eV on average (15% of their mean size), and too high in 4. On the same structures the error was 0.34 eV (15%) in HSE06-D3(BJ), 0.43 eV (19%) in rev-vdW-DF2, 0.49 eV (21%) in RPBE. Of 8 differences over 0.3 eV between those cases, r²SCAN+rVV10 had the right sign in 8, and was off by 0.63 eV (39%) on average. Most of the references rest on desorption peaks with an assumed prefactor, and are uncertain by about 15%. The largest misses, on diamond, are each for one mechanism. ", "In 94 random steps of this kind, a second search with two to four times the tries found a path more than 0.1 eV lower, or one with no barrier, in 6, where barriers averaged 1.0 eV. Six slower ones hadn't ended, and neither search can find a mechanism that wasn't among its routes.", "On our structures, mostly of non-metals, VASP's single points repeated 133 of r²SCAN+rVV10's barriers to 0.008 eV on average (1% of their mean size), and 159 reaction energies to 0.012 eV (1%). A finer k-mesh moved such values by under 0.01 eV on average (under 1%), and by 0.17 eV at most.", "Energies are electronic ones, extrapolated to no smearing, with no zero-point, thermal or entropy terms and no spin–orbit coupling. They hold for this slab and coverage, and the slab's size wasn't varied for this case."], "reacting_bonds": {"site_and_mechanism": "the two groups join and leave", "bonds_to_form": ["H113–H114"], "bonds_to_break": ["Ga2–H113", "N6–H114"]}, "outcome": "One saddle was found on the path.", "values": [{"quantity": "barrier", "definition": "The energy of the saddle less that of the surface before the step.", "eV": {"r²SCAN+rVV10": 2.47, "HSE06-D3(BJ)": 2.53, "rev-vdW-DF2": 2.39, "RPBE": 2.4, "ωB97M-V": 2.68}, "agreement": "The slab's 4 methods with dispersion span 0.29 eV, or 12% of r²SCAN+rVV10's value.", "zero_point_term_to_add_eV": {"r²SCAN+rVV10": -0.16}}, {"quantity": "reverse barrier", "definition": "The energy of the saddle less that of the path's end.", "eV": {"r²SCAN+rVV10": 0.7, "HSE06-D3(BJ)": 0.69, "rev-vdW-DF2": 0.76, "RPBE": 0.79, "ωB97M-V": 0.83}, "agreement": "The slab's 4 methods with dispersion span 0.14 eV, or 20% of r²SCAN+rVV10's value.", "zero_point_term_to_add_eV": {"r²SCAN+rVV10": -0.02}}, {"quantity": "reaction energy", "definition": "The energy of the products apart less that of the surface before the step. It's negative where the step releases energy. The surface after is the lowest of 2 relaxed forms.", "eV": {"r²SCAN+rVV10": 1.93, "HSE06-D3(BJ)": 2.02, "rev-vdW-DF2": 1.73, "RPBE": 1.55, "ωB97M-V": 2.03}, "agreement": "The slab's 4 methods with dispersion agree on the sign, and span 0.30 eV, or 16% of r²SCAN+rVV10's value. RPBE, without dispersion, has the same sign as r²SCAN+rVV10.", "zero_point_term_to_add_eV": {"r²SCAN+rVV10": -0.24}}, {"quantity": "reaction energy before anything leaves", "definition": "The energy of the path's end less that of the surface before the step.", "eV": {"r²SCAN+rVV10": 1.77, "HSE06-D3(BJ)": 1.84, "rev-vdW-DF2": 1.63, "RPBE": 1.61, "ωB97M-V": 1.85}, "agreement": "The slab's 4 methods with dispersion agree on the sign, and span 0.22 eV, or 12% of r²SCAN+rVV10's value. RPBE, without dispersion, has the same sign as r²SCAN+rVV10.", "zero_point_term_to_add_eV": {"r²SCAN+rVV10": -0.14}}, {"quantity": "desorption energy of what leaves", "definition": "The energy of the products apart less that of the path's end. It includes the surface's relaxation afterwards, and no barrier to it was searched for.", "eV": {"r²SCAN+rVV10": 0.16, "HSE06-D3(BJ)": 0.18, "rev-vdW-DF2": 0.1, "RPBE": -0.05, "ωB97M-V": 0.18}, "agreement": "The slab's 4 methods with dispersion agree on the sign, and span 0.08 eV, or 50% of r²SCAN+rVV10's value. RPBE, without dispersion, has the opposite sign to r²SCAN+rVV10.", "zero_point_term_to_add_eV": {"r²SCAN+rVV10": -0.1}}], "rate_constants": {"about": "log₁₀ of rates in s⁻¹ over one saddle at one site, by harmonic transition-state theory. Each takes its method's energies, and r²SCAN+rVV10's quantum vibrations of the atoms that the zero-point terms cover, with those under 50 cm⁻¹ raised to that. The spread is that of the methods with dispersion. It isn't the whole error, since tunnelling, other paths, anharmonic motion and the other atoms' entropy are left out. None is given where a barrier is too low for the theory, or from a molecule that the method binds by under 3kT. They haven't been checked against measurements, and aren't rates of growth or etching.", "tables": [{"of": "From the surface before the step over the saddle.", "rates": [{"celsius": 700, "log10_per_second": {"r²SCAN+rVV10": 1.3, "HSE06-D3(BJ)": 1.0, "rev-vdW-DF2": 1.7, "RPBE": 1.7, "ωB97M-V": 0.2}, "spread_in_decades": 1.5}, {"celsius": 900, "log10_per_second": {"r²SCAN+rVV10": 3.4, "HSE06-D3(BJ)": 3.1, "rev-vdW-DF2": 3.7, "RPBE": 3.7, "ωB97M-V": 2.4}, "spread_in_decades": 1.3}, {"celsius": 1100, "log10_per_second": {"r²SCAN+rVV10": 4.8, "HSE06-D3(BJ)": 4.7, "rev-vdW-DF2": 5.2, "RPBE": 5.1, "ωB97M-V": 4.1}, "spread_in_decades": 1.1}]}]}, "states": {"about": "All of these are r²SCAN+rVV10's, unless a key names another method. An atom's number is its place in the cell, and a bonded neighbour is any atom within about 1.3 times the sum of the covalent radii, which at a saddle can be a mere contact. Energies count from the surface before the step, with any arriving gas far away. An imaginary wavenumber is from DFT's curvature along a direction that the optimiser's model gave, so its size is a lower limit. Stiff vibrations are the harmonic ones above 1300 cm⁻¹, of the atoms around the reacting bonds alone. A slab's gap and edges are those of the whole thin slab at its k-points, surface states and underside included, so they aren't the material's own. Those points omit Γ, so they can overstate even the slab's gap, and serve only to compare states. Where a molecule has no bound empty level, its LUMO is a state of its box. The dipole is the whole cell's, and is positive where its positive end is on top.", "in_order": [{"state": "the surface before the step", "is": "a minimum", "energy_eV": 0.0, "lengths_Å": {"H113–H114": 2.76, "Ga2–H113": 1.55, "N6–H114": 1.02}, "stiff_vibrations_per_cm": [1962, 3452], "bonded_neighbours_Å": {"Ga2": "H113 1.55, N22 1.94, N23 1.95, N6 1.99", "N6": "H114 1.02, Ga27 1.93, Ga26 1.94, Ga2 1.99", "H113": "Ga2 1.55", "H114": "N6 1.02"}, "bader_charges_e": {"Ga2": 1.51, "N6": -1.48, "H113": -0.39, "H114": 0.36}, "gap_eV": {"r²SCAN+rVV10": 2.26, "HSE06-D3(BJ)": 3.04}, "band_edges_from_the_vacuum_eV": {"r²SCAN+rVV10": {"highest_filled": -5.76, "lowest_empty": -3.5}, "HSE06-D3(BJ)": {"highest_filled": -6.17, "lowest_empty": -3.12}}, "dipole_e_Å": 0.25}, {"state": "the path's start", "is": "a minimum", "energy_eV": 0.0, "lengths_Å": {"H113–H114": 2.76, "Ga2–H113": 1.55, "N6–H114": 1.02}}, {"state": "the saddle", "is": "a saddle", "energy_eV": 2.47, "lengths_Å": {"H113–H114": 0.94, "Ga2–H113": 1.9, "N6–H114": 1.55}, "angles_deg": {"Ga2–H113–H114": 71, "N6–H114–H113": 148}, "imaginary_wavenumber_per_cm": 1195, "stiff_vibrations_per_cm": [1574, 1974], "bonded_neighbours_Å": {"Ga2": "H114 1.82, H113 1.90, N22 1.88, N23 1.88, N6 1.90", "N6": "Ga27 1.89, Ga26 1.89, Ga2 1.90", "H113": "H114 0.94, Ga2 1.90", "H114": "H113 0.94, Ga2 1.82"}, "bader_charges_e": {"Ga2": 1.63, "N6": -1.6, "H113": -0.33, "H114": 0.27}, "gap_eV": {"r²SCAN+rVV10": 2.19, "HSE06-D3(BJ)": 2.96}, "dipole_e_Å": 0.24}, {"state": "the path's end", "is": "a minimum", "energy_eV": 1.77, "lengths_Å": {"H113–H114": 0.76, "Ga2–H113": 2.47, "N6–H114": 3.32}, "stiff_vibrations_per_cm": [4143], "bonded_neighbours_Å": {"Ga2": "N6 1.82, N22 1.88, N23 1.89", "N6": "Ga2 1.82, Ga27 1.89, Ga26 1.89", "H113": "H114 0.76", "H114": "H113 0.76"}, "bader_charges_e": {"Ga2": 1.58, "N6": -1.6, "H113": 0.06, "H114": -0.06}, "gap_eV": {"r²SCAN+rVV10": 2.2, "HSE06-D3(BJ)": 2.98}, "dipole_e_Å": 0.3}, {"state": "the surface after the step", "is": "a minimum", "bonded_neighbours_Å": {"Ga2": "N6 1.81, N22 1.88, N23 1.89", "N6": "Ga2 1.81, Ga27 1.89, Ga26 1.89"}, "bader_charges_e": {"Ga2": 1.54, "N6": -1.59}, "gap_eV": {"r²SCAN+rVV10": 2.19, "HSE06-D3(BJ)": 2.96}, "band_edges_from_the_vacuum_eV": {"r²SCAN+rVV10": {"highest_filled": -5.82, "lowest_empty": -3.63}, "HSE06-D3(BJ)": {"highest_filled": -6.2, "lowest_empty": -3.25}}, "dipole_e_Å": 0.23}, {"state": "the leaving gas", "is": "a molecule of H₂", "lengths_Å": {"H113–H114": 0.74}, "stiff_vibrations_per_cm": [4429], "bonded_neighbours_Å": {"H113": "H114 0.74", "H114": "H113 0.74"}, "bader_charges_e": {"H113": 0.0, "H114": 0.0}, "homo_lumo_gap_eV": {"r²SCAN+rVV10": 10.91, "HSE06-D3(BJ)": 11.48}}]}, "structures": {"about": "Positions in Å of the reacting groups and the atoms that hold them, with the vacuum along +z. The slab is periodic in its plane, so two bonded atoms may be printed a cell apart. The minima and saddles are r²SCAN+rVV10's.", "the path's start": "Ga2 4.81 2.52 14.03; N6 4.77 4.50 13.86; N22 3.30 1.90 12.98; N23 6.35 1.92 12.99; Ga26 3.14 5.15 13.03; Ga27 6.39 5.13 13.02; H113 4.79 2.15 15.53; H114 4.78 4.82 14.83", "the saddle": "Ga2 4.81 2.64 13.70; N6 4.77 4.52 13.89; N22 3.26 1.87 12.97; N23 6.39 1.90 12.98; Ga26 3.18 5.16 13.09; Ga27 6.35 5.14 13.07; H113 4.79 2.84 15.59; H114 4.78 3.69 15.19", "the path's end": "Ga2 4.81 2.72 13.65; N6 4.77 4.52 13.90; N22 3.27 1.87 12.97; N23 6.38 1.90 12.99; Ga26 3.19 5.16 13.10; Ga27 6.35 5.13 13.09; H113 4.80 1.17 15.57; H114 4.83 1.86 15.89"}, "run_times": ["relaxations with the learned potential PET-MAD and D3(BJ) (114 atoms): 50 s on 8 vCPUs (AMD EPYC).", "search for the step's paths with the learned potential PET-MAD and D3(BJ) (114 atoms): 782 s on 16 vCPUs (Intel Xeon).", "r²SCAN+rVV10 relaxation in our DFT code, with the learned potential PET-MAD choosing the steps, 3 runs (112 to 114 atoms): 89 to 138 s each on 16 vCPUs (AMD EPYC, Intel Xeon).", "r²SCAN+rVV10 single point in our DFT code, with a search for lower electronic states, 7 runs (112 to 114 atoms): 85 to 439 s each on 16 vCPUs (AMD EPYC, Intel Xeon).", "r²SCAN+rVV10 search for saddles and their ends in our DFT code, with the learned potential PET-MAD choosing the steps (114 atoms): 385 s on 16 vCPUs (AMD EPYC).", "r²SCAN+rVV10 relaxation of a molecule in our DFT code, with the learned potential PET-MAD choosing the steps (2 atoms): 21 s on 8 vCPUs (AMD EPYC).", "r²SCAN+rVV10 single point of a molecule in our DFT code, with a search for lower electronic states (2 atoms): 19 s on 8 vCPUs (AMD EPYC).", "rev-vdW-DF2 single point of a molecule in our DFT code, with a search for lower electronic states (2 atoms): 14 s on 8 vCPUs (Intel Xeon).", "RPBE single point of a molecule in our DFT code, with a search for lower electronic states (2 atoms): 8 s on 8 vCPUs (Intel Xeon).", "HSE06-D3(BJ) single point of a molecule in our DFT code, with a search for lower electronic states (2 atoms): 16 s on 8 vCPUs (Intel Xeon).", "ωB97M-V single point of a molecule in our DFT code, with a search for lower electronic states (2 atoms): 48 s on 8 vCPUs (Intel Xeon).", "rev-vdW-DF2 single point in our DFT code, with a search for lower electronic states (114 atoms): 101 s on 16 vCPUs (Intel Xeon).", "RPBE single point in our DFT code, with a search for lower electronic states (114 atoms): 467 s on 16 vCPUs (Intel Xeon).", "HSE06-D3(BJ) single point in our DFT code, with a search for lower electronic states (114 atoms): 903 s on 16 vCPUs (AMD EPYC).", "ωB97M-V single point in our DFT code, with a search for lower electronic states (114 atoms): 2,871 s on 16 vCPUs (AMD EPYC).", "rev-vdW-DF2 single points on 3 structures in our DFT code, with a search for lower electronic states (114 atoms): 244 s on 16 vCPUs (AMD EPYC).", "RPBE single points on 3 structures in our DFT code, with a search for lower electronic states (114 atoms): 201 s on 16 vCPUs (AMD EPYC).", "HSE06-D3(BJ) single points on 3 structures in our DFT code, with a search for lower electronic states (114 atoms): 2,372 s on 16 vCPUs (AMD EPYC).", "ωB97M-V single points on 3 structures in our DFT code, with a search for lower electronic states (114 atoms): 8,054 s on 16 vCPUs (AMD EPYC).", "r²SCAN+rVV10 force constants by finite differences in our DFT code, 4 runs (112 to 114 atoms): 475 to 1,400 s each on 16 vCPUs (AMD EPYC, Intel Xeon).", "r²SCAN+rVV10 force constants by finite differences in our DFT code (2 atoms): 35 s on 8 vCPUs (Intel Xeon)."]}